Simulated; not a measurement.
{"series": "Ga on Cd in wurtzite CdS", "what_changes": "the dopant's concentration, and with it the shape of its ordered array", "about": "These values are gathered from the members' own records, and the series may have further members that aren't given here. A pair of members is compared in the methods that have both. The methods disagree on it if two put it in opposite orders, each by more than any stated margin, and it's otherwise too close to tell if one is within that margin. Signs are counted likewise. A percentage is null where the mean size is within the margin. Agreement between methods doesn't show that they're right.", "quantities": [{"quantity": "free electrons for each dopant, with holes negative", "methods_and_checks": ["Plane-wave PAW calculations in VASP 6.6.1 (our patched build) of ordered supercells with the undoped lattice, on r²SCAN's structures (with rVV10 in a layered host), with no spin–orbit coupling. Our own script unfolds their bands onto the host's."], "members": [{"member": "1.39% of the Cd sites (2.8×10²⁰ cm⁻³)", "r²SCAN": 1.0, "TASK": 1.0, "LAK": 1.0}, {"member": "2.78% of the Cd sites (5.5×10²⁰ cm⁻³)", "HSE06": 1.0, "r²SCAN": 1.0, "TASK": 1.0, "LAK": 1.0}, {"member": "6.25% of the Cd sites (1.2×10²¹ cm⁻³)", "note": "In HSE06, r²SCAN, TASK and LAK its effect on the Fermi level is uncertain. In r²SCAN, TASK and LAK it mixes so much with the band that its mass is rough.", "HSE06": 1.0, "r²SCAN": 1.0, "TASK": 1.0, "LAK": 1.0}], "agreement": {"margin": 0.15, "all methods": {"on_each_member's_sign": {"agree": 3, "disagree": 0}, "on_each_pair's_order": {"agree": 0, "disagree": 0, "too_close_to_tell": 3}}, "TASK against r²SCAN": {"on_each_member's_sign": {"agree": 3, "disagree": 0}, "on_each_pair's_order": {"agree": 0, "disagree": 0, "too_close_to_tell": 3}, "mean_difference": 0.0, "mean_absolute_difference_as_percent_of_the_mean_size": 0.0, "mean_absolute_difference_in_changes_between_members_as_percent_of_their_mean_size": null}, "LAK against r²SCAN": {"on_each_member's_sign": {"agree": 3, "disagree": 0}, "on_each_pair's_order": {"agree": 0, "disagree": 0, "too_close_to_tell": 3}, "mean_difference": 0.0, "mean_absolute_difference_as_percent_of_the_mean_size": 0.0, "mean_absolute_difference_in_changes_between_members_as_percent_of_their_mean_size": null}, "HSE06 against r²SCAN": {"on_each_member's_sign": {"agree": 2, "disagree": 0}, "on_each_pair's_order": {"agree": 0, "disagree": 0, "too_close_to_tell": 1}, "mean_difference": 0.0, "mean_absolute_difference_as_percent_of_the_mean_size": 0.0, "mean_absolute_difference_in_changes_between_members_as_percent_of_their_mean_size": null}}}, {"quantity": "the change in the gap between the host's band edges, at the undoped lattice, in eV", "methods_and_checks": ["Plane-wave PAW calculations in VASP 6.6.1 (our patched build) of ordered supercells with the undoped lattice, on r²SCAN's structures (with rVV10 in a layered host), with no spin–orbit coupling. Our own script unfolds their bands onto the host's. None of these functionals has the carriers' dynamical screening, which narrows a real doped crystal's gap, and only the hybrid has part of their exchange. The gap's narrowing by carriers missed our check: for Si in β-Ga₂O₃ and Zn in GaAs, HSE06 gave only about 12% of that inferred from measurements, and the meta-GGAs about 5%. For 11 isovalent dopants in tetrahedral hosts and In₂O₃, HSE06's change of gap, with the lattice free, always had the measured sign, and a median error of 0.02 eV, or 18% (15 to 34% in the meta-GGAs). It missed our check on the differences between one host's dopants. The array's shape matters. For 147 dopants in two shapes of cell, scaled to one concentration, r²SCAN's change of gap differed by a median of 0.012 eV (28% of it), and for one in ten by over 0.04 eV, or more than its own size. The edges are the host's own, at Γ and at Γ, and each is the mean of any states that the dopant splits, at one k-point of the cell. Its own states, a split-off one or another valley may lie further into the gap."], "members": [{"member": "1.39% of the Cd sites (2.8×10²⁰ cm⁻³)", "r²SCAN": -0.032, "TASK": -0.061, "LAK": -0.03}, {"member": "2.78% of the Cd sites (5.5×10²⁰ cm⁻³)", "HSE06": -0.121, "r²SCAN": -0.072, "TASK": -0.118, "LAK": -0.068}, {"member": "6.25% of the Cd sites (1.2×10²¹ cm⁻³)", "note": "In HSE06, r²SCAN, TASK and LAK its effect on the Fermi level is uncertain. In r²SCAN, TASK and LAK it mixes so much with the band that its mass is rough.", "HSE06": -0.342, "r²SCAN": -0.215, "TASK": -0.338, "LAK": -0.205}], "agreement": {"margin": 0.01, "all methods": {"on_each_member's_sign": {"agree": 3, "disagree": 0}, "on_each_pair's_order": {"agree": 3, "disagree": 0}}, "TASK against r²SCAN": {"on_each_member's_sign": {"agree": 3, "disagree": 0}, "on_each_pair's_order": {"agree": 3, "disagree": 0}, "mean_difference": -0.066, "mean_absolute_difference_as_percent_of_the_mean_size": 62.1, "mean_absolute_difference_in_changes_between_members_as_percent_of_their_mean_size": 51.4}, "LAK against r²SCAN": {"on_each_member's_sign": {"agree": 3, "disagree": 0}, "on_each_pair's_order": {"agree": 3, "disagree": 0}, "mean_difference": 0.00533, "mean_absolute_difference_as_percent_of_the_mean_size": 5.0, "mean_absolute_difference_in_changes_between_members_as_percent_of_their_mean_size": 4.4}, "HSE06 against r²SCAN": {"on_each_member's_sign": {"agree": 2, "disagree": 0}, "on_each_pair's_order": {"agree": 1, "disagree": 0}, "mean_difference": -0.088, "mean_absolute_difference_as_percent_of_the_mean_size": 61.3, "mean_absolute_difference_in_changes_between_members_as_percent_of_their_mean_size": 54.5}}}, {"quantity": "the change in the gap once the lattice is free, in eV", "methods_and_checks": ["Plane-wave PAW calculations in VASP 6.6.1 (our patched build) of ordered supercells with the undoped lattice, on r²SCAN's structures (with rVV10 in a layered host), with no spin–orbit coupling. Our own script unfolds their bands onto the host's. None of these functionals has the carriers' dynamical screening, which narrows a real doped crystal's gap, and only the hybrid has part of their exchange. The gap's narrowing by carriers missed our check: for Si in β-Ga₂O₃ and Zn in GaAs, HSE06 gave only about 12% of that inferred from measurements, and the meta-GGAs about 5%. For 11 isovalent dopants in tetrahedral hosts and In₂O₃, HSE06's change of gap, with the lattice free, always had the measured sign, and a median error of 0.02 eV, or 18% (15 to 34% in the meta-GGAs). It missed our check on the differences between one host's dopants. The array's shape matters. For 147 dopants in two shapes of cell, scaled to one concentration, r²SCAN's change of gap differed by a median of 0.012 eV (28% of it), and for one in ten by over 0.04 eV, or more than its own size. The edges are the host's own, at Γ and at Γ, and each is the mean of any states that the dopant splits, at one k-point of the cell. Its own states, a split-off one or another valley may lie further into the gap. To that is added the undoped host's change of gap, in r²SCAN, under the strain that would free the doped cell."], "members": [{"member": "1.39% of the Cd sites (2.8×10²⁰ cm⁻³)", "r²SCAN": -0.033, "TASK": -0.061, "LAK": -0.031}, {"member": "2.78% of the Cd sites (5.5×10²⁰ cm⁻³)", "HSE06": -0.121, "r²SCAN": -0.072, "TASK": -0.118, "LAK": -0.067}, {"member": "6.25% of the Cd sites (1.2×10²¹ cm⁻³)", "note": "In HSE06, r²SCAN, TASK and LAK its effect on the Fermi level is uncertain. In r²SCAN, TASK and LAK it mixes so much with the band that its mass is rough.", "HSE06": -0.331, "r²SCAN": -0.204, "TASK": -0.327, "LAK": -0.194}], "agreement": {"margin": 0.01, "all methods": {"on_each_member's_sign": {"agree": 3, "disagree": 0}, "on_each_pair's_order": {"agree": 3, "disagree": 0}}, "TASK against r²SCAN": {"on_each_member's_sign": {"agree": 3, "disagree": 0}, "on_each_pair's_order": {"agree": 3, "disagree": 0}, "mean_difference": -0.0657, "mean_absolute_difference_as_percent_of_the_mean_size": 63.8, "mean_absolute_difference_in_changes_between_members_as_percent_of_their_mean_size": 55.6}, "LAK against r²SCAN": {"on_each_member's_sign": {"agree": 3, "disagree": 0}, "on_each_pair's_order": {"agree": 3, "disagree": 0}, "mean_difference": 0.00567, "mean_absolute_difference_as_percent_of_the_mean_size": 5.5, "mean_absolute_difference_in_changes_between_members_as_percent_of_their_mean_size": 4.7}, "HSE06 against r²SCAN": {"on_each_member's_sign": {"agree": 2, "disagree": 0}, "on_each_pair's_order": {"agree": 1, "disagree": 0}, "mean_difference": -0.088, "mean_absolute_difference_as_percent_of_the_mean_size": 63.8, "mean_absolute_difference_in_changes_between_members_as_percent_of_their_mean_size": 59.1}}}, {"quantity": "the Fermi level's depth into the conduction band, in eV", "methods_and_checks": ["Plane-wave PAW calculations in VASP 6.6.1 (our patched build) of ordered supercells with the undoped lattice, on r²SCAN's structures (with rVV10 in a layered host), with no spin–orbit coupling. Our own script unfolds their bands onto the host's. The rise of the absorption edge, or of the Fermi level over the valence edge, missed our check: for 10 donors in oxides and GaN, HSE06's was always above the measured one, by a median of 0.24 eV, or 82%, and the meta-GGAs' by 0.23 to 0.29 eV. It had the right order in 39 of the 41 pairs of one lab's samples that differ by over 0.05 eV. Between two shapes of cell, for 120 donors and acceptors in r²SCAN, the dopant's effect on the Fermi level differed by a median of 0.006 eV (2% of its depth), and for one in ten by over 0.04 eV (9%). Its effect on the mass differed by under 4% of the mass for nine in ten."], "members": [{"member": "1.39% of the Cd sites (2.8×10²⁰ cm⁻³)", "r²SCAN": 0.673, "TASK": 0.555, "LAK": 0.619}, {"member": "2.78% of the Cd sites (5.5×10²⁰ cm⁻³)", "HSE06": 0.957, "r²SCAN": 0.931, "TASK": 0.781, "LAK": 0.87}, {"member": "6.25% of the Cd sites (1.2×10²¹ cm⁻³)", "note": "In HSE06, r²SCAN, TASK and LAK its effect on the Fermi level is uncertain. In r²SCAN, TASK and LAK it mixes so much with the band that its mass is rough.", "HSE06": 1.372, "r²SCAN": 1.3, "TASK": 1.131, "LAK": 1.235}], "agreement": {"margin": 0.03, "all methods": {"on_each_member's_sign": {"agree": 3, "disagree": 0}, "on_each_pair's_order": {"agree": 3, "disagree": 0}}, "TASK against r²SCAN": {"on_each_member's_sign": {"agree": 3, "disagree": 0}, "on_each_pair's_order": {"agree": 3, "disagree": 0}, "mean_difference": -0.146, "mean_absolute_difference_as_percent_of_the_mean_size": 15.0, "mean_absolute_difference_in_changes_between_members_as_percent_of_their_mean_size": 8.1}, "LAK against r²SCAN": {"on_each_member's_sign": {"agree": 3, "disagree": 0}, "on_each_pair's_order": {"agree": 3, "disagree": 0}, "mean_difference": -0.06, "mean_absolute_difference_as_percent_of_the_mean_size": 6.2, "mean_absolute_difference_in_changes_between_members_as_percent_of_their_mean_size": 1.8}, "HSE06 against r²SCAN": {"on_each_member's_sign": {"agree": 2, "disagree": 0}, "on_each_pair's_order": {"agree": 1, "disagree": 0}, "mean_difference": 0.049, "mean_absolute_difference_as_percent_of_the_mean_size": 4.4, "mean_absolute_difference_in_changes_between_members_as_percent_of_their_mean_size": 12.5}}}, {"quantity": "the electrons' optical mass, in free electron masses", "methods_and_checks": ["Plane-wave PAW calculations in VASP 6.6.1 (our patched build) of ordered supercells with the undoped lattice, on r²SCAN's structures (with rVV10 in a layered host), with no spin–orbit coupling. Our own script unfolds their bands onto the host's. The masses missed our check against measured plasma energies: for 10 pairs of host and dopant, HSE06's median error was 32%, and the meta-GGAs' 19 to 34%. In HSE06, Mo in In₂O₃ got no mass, and counts as a miss. P in Ge was within 1%, Sn in In₂O₃ about 10% too light, C in GaAs 45% too heavy, and Nb in SrTiO₃ 65% too light. Two labs' masses for Al in ZnO themselves differ by a factor of 1.8. Between two shapes of cell, for 120 donors and acceptors in r²SCAN, the dopant's effect on the Fermi level differed by a median of 0.006 eV (2% of its depth), and for one in ten by over 0.04 eV (9%). Its effect on the mass differed by under 4% of the mass for nine in ten."], "members": [{"member": "1.39% of the Cd sites (2.8×10²⁰ cm⁻³)", "r²SCAN": 0.306, "TASK": 0.342, "LAK": 0.318}, {"member": "2.78% of the Cd sites (5.5×10²⁰ cm⁻³)", "HSE06": 0.355, "r²SCAN": 0.379, "TASK": 0.414, "LAK": 0.386}, {"member": "6.25% of the Cd sites (1.2×10²¹ cm⁻³)", "note": "In HSE06, r²SCAN, TASK and LAK its effect on the Fermi level is uncertain. In r²SCAN, TASK and LAK it mixes so much with the band that its mass is rough.", "HSE06": 0.457, "r²SCAN": 0.502, "TASK": 0.514, "LAK": 0.504}], "agreement": {"margin": 0.04, "all methods": {"on_each_member's_sign": {"agree": 3, "disagree": 0}, "on_each_pair's_order": {"agree": 3, "disagree": 0}}, "TASK against r²SCAN": {"on_each_member's_sign": {"agree": 3, "disagree": 0}, "on_each_pair's_order": {"agree": 3, "disagree": 0}, "mean_difference": 0.0277, "mean_absolute_difference_as_percent_of_the_mean_size": 7.0, "mean_absolute_difference_in_changes_between_members_as_percent_of_their_mean_size": 12.2}, "LAK against r²SCAN": {"on_each_member's_sign": {"agree": 3, "disagree": 0}, "on_each_pair's_order": {"agree": 3, "disagree": 0}, "mean_difference": 0.007, "mean_absolute_difference_as_percent_of_the_mean_size": 1.8, "mean_absolute_difference_in_changes_between_members_as_percent_of_their_mean_size": 5.1}, "HSE06 against r²SCAN": {"on_each_member's_sign": {"agree": 2, "disagree": 0}, "on_each_pair's_order": {"agree": 1, "disagree": 0}, "mean_difference": -0.0345, "mean_absolute_difference_as_percent_of_the_mean_size": 7.8, "mean_absolute_difference_in_changes_between_members_as_percent_of_their_mean_size": 17.1}}}, {"quantity": "the electrons' optical mass over that of the undoped host's rigid bands with as many, less one, in %", "methods_and_checks": ["Plane-wave PAW calculations in VASP 6.6.1 (our patched build) of ordered supercells with the undoped lattice, on r²SCAN's structures (with rVV10 in a layered host), with no spin–orbit coupling. Our own script unfolds their bands onto the host's. Between two shapes of cell, for 120 donors and acceptors in r²SCAN, the dopant's effect on the Fermi level differed by a median of 0.006 eV (2% of its depth), and for one in ten by over 0.04 eV (9%). Its effect on the mass differed by under 4% of the mass for nine in ten."], "members": [{"member": "1.39% of the Cd sites (2.8×10²⁰ cm⁻³)", "r²SCAN": 1.0, "TASK": 3.0, "LAK": 1.0}, {"member": "2.78% of the Cd sites (5.5×10²⁰ cm⁻³)", "HSE06": -1.0, "r²SCAN": 1.0, "TASK": 5.0, "LAK": 1.0}, {"member": "6.25% of the Cd sites (1.2×10²¹ cm⁻³)", "note": "In HSE06, r²SCAN, TASK and LAK its effect on the Fermi level is uncertain. In r²SCAN, TASK and LAK it mixes so much with the band that its mass is rough.", "HSE06": -5.0, "r²SCAN": -1.0, "TASK": -3.0, "LAK": -1.0}], "agreement": {"margin": 8.0, "all methods": {"on_each_member's_sign": {"agree": 0, "disagree": 0, "too_close_to_tell": 3}, "on_each_pair's_order": {"agree": 0, "disagree": 0, "too_close_to_tell": 3}}, "TASK against r²SCAN": {"on_each_member's_sign": {"agree": 0, "disagree": 0, "too_close_to_tell": 3}, "on_each_pair's_order": {"agree": 0, "disagree": 0, "too_close_to_tell": 3}, "mean_difference": 1.33, "mean_absolute_difference_as_percent_of_the_mean_size": null, "mean_absolute_difference_in_changes_between_members_as_percent_of_their_mean_size": null}, "LAK against r²SCAN": {"on_each_member's_sign": {"agree": 0, "disagree": 0, "too_close_to_tell": 3}, "on_each_pair's_order": {"agree": 0, "disagree": 0, "too_close_to_tell": 3}, "mean_difference": 0.0, "mean_absolute_difference_as_percent_of_the_mean_size": null, "mean_absolute_difference_in_changes_between_members_as_percent_of_their_mean_size": null}, "HSE06 against r²SCAN": {"on_each_member's_sign": {"agree": 0, "disagree": 0, "too_close_to_tell": 2}, "on_each_pair's_order": {"agree": 0, "disagree": 0, "too_close_to_tell": 1}, "mean_difference": -3.0, "mean_absolute_difference_as_percent_of_the_mean_size": null, "mean_absolute_difference_in_changes_between_members_as_percent_of_their_mean_size": null}}}, {"quantity": "the rise of the vertical absorption edge with electrons, at the undoped lattice, in eV", "methods_and_checks": ["Plane-wave PAW calculations in VASP 6.6.1 (our patched build) of ordered supercells with the undoped lattice, on r²SCAN's structures (with rVV10 in a layered host), with no spin–orbit coupling. Our own script unfolds their bands onto the host's. None of these functionals has the carriers' dynamical screening, which narrows a real doped crystal's gap, and only the hybrid has part of their exchange. The rise of the absorption edge, or of the Fermi level over the valence edge, missed our check: for 10 donors in oxides and GaN, HSE06's was always above the measured one, by a median of 0.24 eV, or 82%, and the meta-GGAs' by 0.23 to 0.29 eV. It had the right order in 39 of the 41 pairs of one lab's samples that differ by over 0.05 eV."], "members": [{"member": "1.39% of the Cd sites (2.8×10²⁰ cm⁻³)", "r²SCAN": 0.729, "TASK": 0.583, "LAK": 0.674}, {"member": "2.78% of the Cd sites (5.5×10²⁰ cm⁻³)", "HSE06": 0.983, "r²SCAN": 0.998, "TASK": 0.804, "LAK": 0.937}, {"member": "6.25% of the Cd sites (1.2×10²¹ cm⁻³)", "note": "In HSE06, r²SCAN, TASK and LAK its effect on the Fermi level is uncertain. In r²SCAN, TASK and LAK it mixes so much with the band that its mass is rough.", "HSE06": 1.283, "r²SCAN": 1.313, "TASK": 0.901, "LAK": 1.263}], "agreement": {"margin": 0.03, "all methods": {"on_each_member's_sign": {"agree": 3, "disagree": 0}, "on_each_pair's_order": {"agree": 3, "disagree": 0}}, "TASK against r²SCAN": {"on_each_member's_sign": {"agree": 3, "disagree": 0}, "on_each_pair's_order": {"agree": 3, "disagree": 0}, "mean_difference": -0.251, "mean_absolute_difference_as_percent_of_the_mean_size": 24.7, "mean_absolute_difference_in_changes_between_members_as_percent_of_their_mean_size": 45.5}, "LAK against r²SCAN": {"on_each_member's_sign": {"agree": 3, "disagree": 0}, "on_each_pair's_order": {"agree": 3, "disagree": 0}, "mean_difference": -0.0553, "mean_absolute_difference_as_percent_of_the_mean_size": 5.5, "mean_absolute_difference_in_changes_between_members_as_percent_of_their_mean_size": 1.9}, "HSE06 against r²SCAN": {"on_each_member's_sign": {"agree": 2, "disagree": 0}, "on_each_pair's_order": {"agree": 1, "disagree": 0}, "mean_difference": -0.0225, "mean_absolute_difference_as_percent_of_the_mean_size": 1.9, "mean_absolute_difference_in_changes_between_members_as_percent_of_their_mean_size": 4.8}}}, {"quantity": "the lattice's mean linear strain over the dopants' density, in Å³", "methods_and_checks": ["r²SCAN in VASP 6.6.1 (our patched build): the stress of an ordered supercell, relaxed at the undoped lattice, over the host's stiffness. Against measured lattices, for 17 dopants in Si, Ge, diamond, GaAs, GaSb and two oxides, the median error in the strain over the dopants' density was 0.25 Å³, or 9%, with every sign right, which passed our check. In those oxides, Nb's in SrTiO₃ was 1% too large, and Sn's in In₂O₃ 37% too small. It has no layered host."], "members": [{"member": "1.39% of the Cd sites (2.8×10²⁰ cm⁻³)", "r²SCAN": -0.82}, {"member": "2.78% of the Cd sites (5.5×10²⁰ cm⁻³)", "r²SCAN": -0.83}, {"member": "6.25% of the Cd sites (1.2×10²¹ cm⁻³)", "note": "In HSE06, r²SCAN, TASK and LAK its effect on the Fermi level is uncertain. In r²SCAN, TASK and LAK it mixes so much with the band that its mass is rough.", "r²SCAN": -1.03}]}]}